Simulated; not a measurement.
{"formula": "CaLaRh2Al4", "space_group": "Amm2", "property": "plasma frequency and Fermi velocity", "method": {"name": "r²SCAN", "program": "The DFT code and BoltzTraP2 26.3.1", "known_error": "In our tests on 28 metals, its plasma frequencies missed the measured ones by 13% in the median and were mostly too high, most of all in the magnets Fe and FeSn, at 1.7 and 2.6 times the measured."}, "notes": ["BoltzTraP2 interpolated the bands from 1540 irreducible k-points. The sums over the Fermi surface are at 300 K, without spin–orbit coupling. The plasma frequency is Drude's, unscreened. All electrons are taken to have one mean free path λ, which isn't calculated. Correlations that make electrons heavier are left out."], "values": {"plasma_frequency_eV": 3.69, "rms_fermi_velocity_1e5_m_per_s": 5.08, "resistivity_times_mean_free_path_1e-16_ohm_m2": 19.2, "lowest_plasma_frequency_eV": 3.24, "highest_plasma_frequency_eV": 4.23, "resistivity_times_mean_free_path_along_best_axis_1e-16_ohm_m2": 14.8, "resistivity_times_mean_free_path_along_worst_axis_1e-16_ohm_m2": 24.3}, "structure": {"cell": {"a": 7.333, "b": 4.221, "c": 10.398}, "sites": [["Ca", "2a", 0, 0, 0], ["La", "2b", 0.5, 0, 0.1072], ["Rh", "2a", 0, 0, 0.2709], ["Rh", "2b", 0.5, 0, 0.8427], ["Al", "4c", 0.1868, 0, 0.7252], ["Al", "4c", 0.3024, 0, 0.385]], "relaxed_in": "r²SCAN", "starting_structure": "a calculated one from the Open Quantum Materials Database"}, "ground_state": {"method": "r²SCAN", "program": "dft", "energy_above_hull_meV_per_atom": 6, "magnetic_order": "none"}, "notes_on_the_results": {"notes": ["The plasma frequency is 4.23 eV along b, 3.52 along a and 3.24 along c, with a root mean square of 3.69. On their own k-mesh, these sums have 0.41 states per eV and atom at the Fermi level.", "The resistivity times λ is 14.8 × 10⁻¹⁶ Ω m² along b, 21.0 along a and 24.3 along c, with a harmonic mean of 19.2."]}, "run_times": {"this_property": ["r²SCAN single point with band energies (8 atoms, 288 k-points, bands at 102 k-points): 26 s on 4 vCPUs (AMD EPYC).", "r²SCAN single point with band energies, 6 runs (8 atoms, 288 k-points): from 11 s (bands at 228 k-points) to 26 s (bands at 1,540 k-points) on 16 vCPUs (AMD EPYC), summing to 90 s.", "BoltzTraP2, band interpolation and Boltzmann transport, 4 runs (8 atoms, 5 bands): from 4 s (102 irreducible k-points) to 19 s (1,540 irreducible k-points) on 4 vCPUs (AMD EPYC), summing to 34 s.", "Together these used 28 vCPU-minutes."]}}